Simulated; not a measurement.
{"formula": "CsRb5ZnFeO5", "space_group": "Cm", "property": "band gap", "method": {"name": "HSE06, without phonons or spin–orbit coupling", "program": "dft", "known_error": "In our tests on 44 magnetic insulators of 3d metals, HSE06 missed the measured gap, mostly an edge of absorption, by 0.7 eV on average, and was usually too wide."}, "notes": ["Whether the gap is direct is judged in the zone of the magnetic cell, which is twice as large as the crystal's primitive cell and folds its bands.", "The remaining notes are on the crystal's structure and ground state.", "r²SCAN+U can choose the wrong magnetic order, or give one to a crystal that really has none."], "values": {"band_gap_eV": 2.42, "gap_type": "indirect", "least_direct_gap_eV": 2.49, "sizes_of_the_largest_moments_within_atomic_spheres_μB": {"Fe": 3.28, "O": 0.14}}, "structure": {"cell": {"a": 7.145, "b": 11.93, "c": 6.926, "beta": 93.06}, "sites": [["Cs", "2a", 0, 0, 0], ["Rb", "2a", 0.3034, 0, 0.6193], ["Rb", "4b", 0.1547, 0.286, 0.7945], ["Rb", "4b", 0.1665, 0.2632, 0.3041], ["Zn", "2a", 0.8514, 0, 0.4988], ["Fe", "2a", 0.4541, 0, 0.1286], ["O", "2a", 0.6093, 0, 0.3615], ["O", "4b", 0.3627, 0.1351, 0.0242], ["O", "4b", 0.4602, 0.3624, 0.5676]], "relaxed_in": "r²SCAN+U (U = 2.5 eV on Fe)", "starting_structure": "a calculated one from the Open Quantum Materials Database"}, "ground_state": {"method": "r²SCAN+U", "program": "dft", "energy_above_hull_meV_per_atom": 0, "band_gap_eV": 1.9, "magnetic_order": "antiferromagnetic"}, "run_times": {"this_property": ["HSE06 single point with band energies (26 atoms, 18 k-points, bands at 6 k-points, spin-polarised): 68 s on 32 vCPUs (Intel Xeon)."]}}